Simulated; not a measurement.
{"formula": "Ag2MgTiSe4", "space_group": "I-4", "property": "electronic permittivity and Born charges", "method": {"name": "HSE06 perturbation theory, with the ions held, on the structure from r²SCAN+rVV10", "program": "dft", "known_error": "In our tests of HSE06 on 19 crystals without moments, the electronic permittivity was typically 2% from the measured one, and at worst 35% too low."}, "notes": ["The indices and the reflectance, at normal incidence, hold well below the gap and above the vibrations, and the polarisability is by Clausius and Mossotti's relation. A single permittivity is a mean over directions, and the single index and the reflectance follow from the mean electronic permittivity. The principal indices are listed lowest first, and the birefringence is their spread.", "Tensors have x along a and y in the plane of a and b, and a Born tensor is that of the atom at its site's listed position, with a row for each direction of the field. An element's sites are numbered in the structure's order.", "The structure's stability wasn't tested in HSE06.", "The remaining notes are on the crystal's structure and ground state.", "r²SCAN+rVV10 puts Cu's and Ag's filled d levels too high, so such a compound's gap is typically 0.6 to 1.1 eV too narrow, and can close."], "caution": "Some of these results are doubtful; see the notes after them.", "values": {"electronic_permittivity": 6.64, "refractive_index": 2.58, "principal_refractive_indices": [2.524, 2.602, 2.602], "birefringence": 0.078, "reflectance_below_the_gap": 0.194, "electronic_polarisability_Å3_per_formula_unit": 32.0, "electronic_permittivity_tensor": [[6.77, 0, 0], [0, 6.77, 0], [0, 0, 6.37]], "born_charges_e": [{"site": "Ag1", "mean": 1.13, "tensor": [[1.05, 0.08, 0], [-0.08, 1.05, 0], [0, 0, 1.29]]}, {"site": "Ag2", "mean": 1.13, "tensor": [[1.4, 0.06, 0], [-0.06, 1.4, 0], [0, 0, 0.6]]}, {"site": "Mg", "mean": 2.21, "tensor": [[1.99, -0.48, 0], [0.48, 1.99, 0], [0, 0, 2.64]]}, {"site": "Ti", "mean": 3.34, "tensor": [[3.44, -0.27, 0], [0.27, 3.44, 0], [0, 0, 3.13]]}, {"site": "Se", "mean": -1.95, "tensor": [[-1.88, 0.88, 0.93], [0.58, -2.06, -1.02], [0.58, -0.91, -1.91]]}]}, "structure": {"cell": {"a": 5.984, "c": 11.459}, "sites": [["Ag", "2a", 0, 0, 0], ["Ag", "2c", 0, 0.5, 0.25], ["Mg", "2b", 0, 0, 0.5], ["Ti", "2d", 0, 0.5, 0.75], ["Se", "8g", 0.2267, 0.2622, 0.6303]], "relaxed_in": "r²SCAN+rVV10", "starting_structure": "a calculated one from the Alexandria database"}, "ground_state": {"method": "r²SCAN+rVV10", "program": "dft", "energy_above_hull_meV_per_atom": 90, "magnetic_order": "none"}, "notes_on_the_results": {"notes": ["Where the gap without exact exchange is narrow or closed, as it is here, HSE06's electronic permittivity can be far off."]}, "run_times": {"this_property": ["HSE06 single point (8 atoms, 3×3×3 k-mesh): 11 s on 16 vCPUs (AMD EPYC).", "HSE06 DFPT permittivity and Born charges with their ground state (8 atoms, 3×3×3 k-mesh, further k-points of its own for the field's response): 50 s on 16 vCPUs (AMD EPYC).", "Together these used 16 vCPU-minutes."]}}